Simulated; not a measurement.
{"formula": "Rh5IrIn6", "space_group": "P2/m", "property": "relaxed structure and formation energy", "method": {"name": "r²SCAN", "program": "dft", "known_error": "On alloys and other crystals with few anions or none in our tests, it missed measured formation enthalpies by 0.05 eV per atom and volumes by 1.5% on average. Its competing phases and elements may have used any of our builds. Put on one zero, their energies agreed within 0.13 meV per atom in nine of ten, but about one magnetic run in fifty ended in another state."}, "notes": ["The values with spin–orbit coupling rest on a further run, with no atom moved. All the others leave it out.", "The hull is built from a list of measured and predicted phases of these elements, in the same method. Most of those were relaxed by a learned potential and then loosely by DFT, which in a few left the potential's cell as it was.", "In our tests the cohesive energies of 22 transition metals missed by 0.4 eV per atom on average, and a compound carries its elements' errors in proportion.", "The states at the Fermi level are averaged over about 0.1 eV.", "A label such as Rh1 counts that element's sites, in the structure's order.", "The formation energy is relative to fcc Rh, fcc Ir and tetragonal In.", "Our list of phases has no other structure of this formula, so none was compared."], "values": {"formation_energy_eV_per_atom": -0.459, "energy_above_hull_meV_per_atom": 11, "cohesive_energy_eV_per_atom": 4.52, "band_gap_eV": 0.0, "states_at_fermi_level_per_eV_per_atom": 0.32, "unenhanced_sommerfeld_coefficient_mJ_per_K2_per_mol_of_atoms": 0.76, "density_g_per_cm3": 11.7, "volume_Å3_per_atom": 16.5, "magnetic_order": "none", "formation_energy_with_spin_orbit_eV_per_atom": -0.456, "band_gap_with_spin_orbit_eV": 0.0, "states_at_fermi_level_with_spin_orbit_per_eV_per_atom": 0.33, "dimensions_of_bonding": 3, "is_polar": false, "nearest_neighbours_Å": {"Rh–In": 2.77, "Ir–In": 2.78}, "neighbours": {"Rh1": "8 In (4 at 2.78 and 4 at 2.79 Å), 2 Rh at 3.14 Å and 2 Ir at 3.14 Å", "Rh2": "8 In (2 at 2.77 and 6 at 2.78 Å) and 4 Rh at 3.14 Å", "Rh3": "8 In (2 at 2.77, 4 at 2.78 and 2 at 2.79 Å), 1 Ir at 3.13 Å and 3 Rh (2 at 3.14 and 1 at 3.15 Å)", "Ir": "8 In (4 at 2.78 and 4 at 2.79 Å) and 4 Rh (2 at 3.13 and 2 at 3.14 Å)", "In1": "6 Rh (4 at 2.78 and 2 at 2.79 Å), 2 Ir at 2.78 Å and 4 In (1 at 3.12, 2 at 3.14 and 1 at 3.15 Å)", "In2": "7 Rh (2 at 2.77, 4 at 2.78 and 1 at 2.79 Å), 1 Ir at 2.79 Å and 4 In (2 at 3.13 and 2 at 3.14 Å)"}, "lowest_mixture_of_other_formulas": [{"formula": "RhIn", "space_group": "Pm-3m", "share_of_atoms": 0.667, "formation_energy_eV_per_atom": -0.515, "structure_is_from": "the Materials Project"}, {"formula": "Rh3Ir2In6", "space_group": "P-3m1", "share_of_atoms": 0.306, "formation_energy_eV_per_atom": -0.415, "structure_is_from": "our own calculations"}, {"formula": "Ir", "share_of_atoms": 0.028}], "energy_above_that_mixture_meV_per_atom": 11}, "structure": {"cell": {"a": 4.59, "b": 6.278, "c": 7.115, "beta": 105.05}, "sites": [["Rh", "1a", 0, 0, 0], ["Rh", "2m", 0.3327, 0, 0.6663], ["Rh", "2n", 0.3317, 0.5, 0.6666], ["Ir", "1b", 0, 0.5, 0], ["In", "2j", 0.5, 0.2488, 0], ["In", "4o", 0.1681, 0.2496, 0.3344]], "relaxed_in": "r²SCAN", "before_relaxation": {"source": "a calculated one from the Alexandria database", "space_group": "P2/m", "cell": {"a": 4.637, "b": 6.34, "c": 7.184, "beta": 105.18}, "sites": [["Rh", "1a", 0, 0, 0], ["Rh", "2m", 0.3332, 0, 0.6665], ["Rh", "2n", 0.3316, 0.5, 0.6667], ["Ir", "1b", 0, 0.5, 0], ["In", "2j", 0.5, 0.2493, 0], ["In", "4o", 0.168, 0.2499, 0.3343]]}}, "notes_on_the_results": {"notes": ["DFT reaches this structure both by itself and after a learned potential has taken the relaxation's first steps. No distortion of lower symmetry was looked for, except any that an order of spins or orbitals brings, so the crystal may be unstable against one.", "The relaxed crystal is itself among the listed phases, one from Alexandria.", "No lower state came from starting with parallel spins. The first, coarse run had moments, which died in the relaxation."]}, "run_times": {"relaxation_and_ground_state": ["The learned potential PET-MAD, first guess at the structure, which DFT may not use (12 atoms): 15 s on 4 vCPUs (AMD EPYC).", "r²SCAN single point, 3 runs (12 atoms): from 16 s (168 k-points, light settings) to 18 s (48 k-points, spin-polarised) on 4 vCPUs (AMD EPYC), summing to 51 s.", "r²SCAN single point, 3 runs (12 atoms): from 10 s (440 k-points) to 13 s (168 k-points, spin-polarised, light settings) on 16 vCPUs (AMD EPYC), summing to 36 s.", "r²SCAN relaxation, 4 runs (12 atoms): from 8 s (72 k-points, 4 steps) to 53 s (200 k-points, spin-polarised, 9 steps) on 16 vCPUs, summing to 2.0 min.", "r²SCAN single point with band energies (12 atoms, 270 k-points, bands at 312 k-points): 21 s on 16 vCPUs (AMD EPYC).", "r²SCAN single point with density of states (12 atoms, 96 k-points, 768-point k-mesh for the density of states): 14 s on 16 vCPUs (AMD EPYC).", "r²SCAN+SOC single point with density of states (12 atoms, 96 k-points, 768-point k-mesh for the density of states): 84 s on 16 vCPUs (Intel Xeon).", "Together these used 78 vCPU-minutes."]}}